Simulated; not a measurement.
{"formula": "Na4NiF6", "space_group": "R-3c", "property": "refractive index and optical absorption", "method": {"name": "r²SCAN+U by independent particles, moved to HSE06's gap, without excitons, local fields, phonons or spin–orbit coupling", "program": "dft", "known_error": "We have no test on magnets, and in our tests on 54 other crystals with direct gaps over 1.2 eV, it missed the refractive index measured below the gap by 3% on average."}, "notes": ["In a magnet one shift for all transitions is crude, and those within an ion's own shell, which colour many such crystals, are missing.", "The onsets share the error of HSE06's gap. In our tests on 44 magnetic insulators of 3d metals, HSE06 missed the measured gap, mostly an edge of absorption, by 0.7 eV on average, and was usually too wide.", "The remaining notes are on the crystal's structure and ground state.", "In our tests on five chlorides and bromides, the gap in r²SCAN with a U was up to 1.5 eV too narrow. We have tested no fluoride, whose gap may be several eV too narrow.", "r²SCAN+U can choose the wrong magnetic order, or give one to a crystal that really has none."], "caution": "The crystal's structure or ground state is in some doubt; see the notes after the results.", "values": {"refractive_index_at_long_wavelengths": 1.39, "electronic_permittivity": 1.94, "refractive_index_at_589_nm": 1.4, "birefringence_at_long_wavelengths": 0.003, "birefringence_at_589_nm": 0.003, "abbe_number": 81, "onset_of_direct_absorption_at_1_per_μm_eV": 6.6, "onset_above_band_gap_eV": 0.16, "onset_of_direct_absorption_at_10_per_μm_eV": 8.01, "direct_absorption_at_589_nm_per_μm": 0, "efficiency_of_an_ideal_solar_cell_0.5_μm_thick_by_direct_absorption_percent": 0.0}, "structure": {"cell": {"a": 9.131, "c": 11.009}, "sites": [["Na", "6a", 0, 0, 0.25], ["Na", "18e", 0.3607, 0, 0.25], ["Ni", "6b", 0, 0, 0], ["F", "36f", 0.0326, 0.1912, 0.3943]], "relaxed_in": "r²SCAN+U (U = 2.4 eV on Ni)", "starting_structure": "a calculated one from the Alexandria database"}, "ground_state": {"method": "r²SCAN+U", "program": "dft", "energy_above_hull_meV_per_atom": 36, "magnetic_order": "ferromagnetic", "kind_of_order_is_decided_in_this_method": false}, "notes_on_the_results": {"notes": ["Every transition is moved up by 1.02 eV, which makes the least direct gap 6.52 eV, as in HSE06. The band gap in HSE06 is 6.44 eV, and without a phonon or the flip of a spin nothing is absorbed between the two.", "The transition across r²SCAN+U's least direct gap, at Γ, is forbidden or nearly so: its Kane energy 2|p|²/m is under 0.01 eV. The first transition at that point whose mean Kane energy is 1 eV or more lies 1.66 eV higher.", "The polarisations' onsets lie close together: their spread, from where one reaches 1 per μm to where all do, is 0.04 eV.", "Up to 14 eV, the mean ε₂, smoothed by 0.1 eV, has peaks of 1.0 at 8.4 eV, 1.4 at 9.7 eV and 1.0 at 13.3 eV.", "The remaining notes are on the crystal's structure and ground state.", "The magnetic order is undecided, since the lowest states are too close to rank with confidence.", "The gap depends on the order: in r²SCAN+U and on the same k-points, another state, with opposed spins and no net moment, has a gap that is 0.09 eV wider."]}, "run_times": {"this_property": ["HSE06 single point with band energies (22 atoms, 3×3×3 k-mesh, bands at 3 k-points, spin-polarised): 36 s on 16 vCPUs (AMD EPYC).", "r²SCAN+U single point with independent-particle optics (22 atoms, 128 k-points, 169 bands, k·p interpolation between the k-points, spin-polarised): 1.8 min on 16 vCPUs (Intel Xeon).", "r²SCAN+U single point with independent-particle optics (22 atoms, 128 k-points, 1 k-point for the optics, 50 empty bands, spin-polarised): 34 s on 16 vCPUs (Intel Xeon).", "Together these used 47 vCPU-minutes."]}}